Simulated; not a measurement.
{"formula": "MgCdSe2", "space_group": "Pmc2_1", "property": "lattice thermal conductivity", "of": {"temperature_K": 300}, "method": {"name": "the phonons' Boltzmann equation with three-phonon, four-phonon and isotope scattering, and wave-like tunnelling between branches, on forces from r²SCAN+rVV10", "program": "The DFT code, phono3py 4.13 and FourPhonon 1.3, with our own scripts for the force constants", "known_error": "In our test of r²SCAN near 300 K on 44 crystals that are bonded in three dimensions, it lay typically 13% above single crystals' measured values and 50% above polycrystals', and one in ten was off by a factor of 2."}, "notes": ["Mg and Cd are ordered here on sites with like surroundings, over which a real sample may mix them at random. The conductivity is the ordered model's. Scattering by disorder is left out, so the disordered alloy's may be several times lower, above all where it mixes unlike masses.", "The conductivity is a mean over directions, for the perfect lattice as it is at 0 K, whether or not that survives to this temperature.", "The force constants were fitted to the forces in 178 randomly displaced supercells, with Born charges found by perturbation theory with r²SCAN.", "The strongest bonds set the cubic forces' share, which says little of a loosely held atom.", "The carriers' medians are weighted by the heat that each mode carries, and that of the free path needn't be the product of the other two. These medians follow whichever modes still carry the heat, so more scattering can raise them.", "Branches are counted from the lowest at each wavevector.", "The phonons' mesh has 1,377 wavevectors, and a listed mode's share of the heat is that of all its equivalent wavevectors together. The modes nearest Γ also stand for the longer waves that the mesh misses, so their shares, and those of the lowest frequencies, depend on the mesh. The four-phonon rates are sampled at random, so the lifetime and share of a mode that is scattered mostly that way can be far off.", "Tunnelling between branches is in the conductivity, and is left out of the shares of the heat and of the medians.", "The grains' walls are taken to scatter every phonon. The values by axis within one grain include tunnelling.", "An element's sites are numbered in the order in which the structure lists them.", "Wavevectors q are in the reciprocal axes of the conventional cell.", "The remaining notes are on the crystal's structure and ground state.", "The gap in r²SCAN+rVV10 is typically 20 to 30% too narrow, by our tests."], "values": {"conductivity_W_per_m_K": 5.2, "conductivity_by_axis_W_per_m_K": {"a": 6.0, "b": 4.7, "c": 5.0}, "isotopically_pure_conductivity_W_per_m_K": 5.4, "conductivity_in_100_nm_grains_W_per_m_K": 2.9, "conductivity_by_axis_within_one_100_nm_grain_W_per_m_K": {"a": 3.6, "b": 2.5, "c": 2.7}, "frequency_below_which_heat_is_carried_in_100_nm_grains_cm-1": {"50%": 46, "90%": 110}, "percent_of_heat_by_the_lowest_three_branches_in_100_nm_grains": 50, "lattice_thermal_diffusivity_mm2_per_s": 3.7, "isochoric_heat_capacity_MJ_per_m3_K": 1.43, "heat_carriers": {"median_free_path_nm": 76, "median_speed_km_per_s": 1.7, "median_lifetime_ps": 42, "percent_of_heat_capacity_that_carries_half_the_heat": 1.2}, "frequency_below_which_heat_is_carried_cm-1": {"50%": 33, "90%": 81}, "percent_of_heat_by_frequency_cm-1": {"0 to 20": 25, "20 to 40": 36, "40 to 60": 19, "60 to 80": 9, "80 to 100": 3, "100 to 120": 2, "over 120": 4}, "percent_of_heat_by_branch": {"1": 22, "2": 25, "3": 20, "4": 7, "5": 5, "6": 4, "7 to 24": 17}, "modes_that_carry_the_most_heat": [{"branch": 3, "at": "q = (1/17, 0, 0)", "equivalent_wavevectors": 2, "frequency_cm-1": 18, "speed_km_per_s": 3.8, "lifetime_ps": 200, "percent_of_heat": 2.7}, {"branch": 3, "at": "q = (0, 0, 1/9)", "equivalent_wavevectors": 2, "frequency_cm-1": 23, "speed_km_per_s": 4.2, "lifetime_ps": 110, "percent_of_heat": 2.2}, {"branch": 3, "at": "q = (0, 1/9, 0)", "equivalent_wavevectors": 2, "frequency_cm-1": 20, "speed_km_per_s": 3.9, "lifetime_ps": 140, "percent_of_heat": 2.2}, {"branch": 3, "at": "q = (1/17, 0, 1/9)", "equivalent_wavevectors": 4, "frequency_cm-1": 27, "speed_km_per_s": 3.7, "lifetime_ps": 86, "percent_of_heat": 2.0}, {"branch": 3, "at": "q = (1/17, 1/9, 0)", "equivalent_wavevectors": 4, "frequency_cm-1": 27, "speed_km_per_s": 3.8, "lifetime_ps": 83, "percent_of_heat": 2.0}, {"branch": 3, "at": "q = (1/17, 1/9, 1/9)", "equivalent_wavevectors": 8, "frequency_cm-1": 34, "speed_km_per_s": 3.5, "lifetime_ps": 42, "percent_of_heat": 1.6}, {"branch": 2, "at": "q = (1/17, 1/9, 1/9)", "equivalent_wavevectors": 8, "frequency_cm-1": 17, "speed_km_per_s": 2.0, "lifetime_ps": 120, "percent_of_heat": 1.6}, {"branch": 2, "at": "q = (0, 1/9, 1/9)", "equivalent_wavevectors": 4, "frequency_cm-1": 15, "speed_km_per_s": 2.1, "lifetime_ps": 180, "percent_of_heat": 1.5}], "heat_capacity_weighted_anharmonic_linewidth_percent_of_frequency": 1.2, "cubic_forces_at_classical_thermal_displacements_percent_of_harmonic": 23, "four_phonon_percent_of_heat_carrying_phonons_scattering": 22, "tunnelling_percent_of_conductivity": 1}, "structure": {"cell": {"a": 4.265, "b": 7.364, "c": 6.928}, "sites": [["Mg", "2a", 0, 0.1665, 0], ["Cd", "2b", 0.5, 0.3317, 0.4983], ["Se", "2a", 0, 0.1594, 0.6297], ["Se", "2b", 0.5, 0.3269, 0.1157]], "relaxed_in": "r²SCAN+rVV10", "starting_structure": "a calculated one from the Alexandria database"}, "ground_state": {"method": "r²SCAN+rVV10", "program": "dft", "energy_above_hull_meV_per_atom": 12, "magnetic_order": "none"}, "notes_on_the_results": {"notes": ["The conductivity would be 32% higher without four-phonon scattering, and 2% lower in the relaxation-time approximation.", "Our own correction for the longest sound waves, which phono3py's mesh samples poorly, gives 11% of the conductivity.", "By the fitted force constants, the lowest optical mode at Γ is 34 cm⁻¹, moving the atoms mostly along a, with 65% of its kinetic energy on Cd and 35% on Se (35% on Se1); and the lowest mode of the waves that double the cell, at q = (0, 1/2, 0), is 31 cm⁻¹, moving the atoms mostly along a, with 58% of its kinetic energy on Cd and 40% on Se (32% on Se1). Under 40 cm⁻¹ the fit can be off by tens of cm⁻¹, and can hide a weak instability. A mode can be low because its atoms are heavy, so these shares needn't show which atom is held most loosely.", "A separate calculation of its harmonic spectrum, by frozen waves, found no imaginary mode at its own wavevectors."]}, "run_times": {"this_property": ["Drawing of randomly displaced supercells: 1 s on 4 vCPUs (AMD EPYC).", "r²SCAN+rVV10 single point, 162 runs: from 5 s (24 atoms, 12 k-points) to 37 s (40 atoms, 3×3×3 k-mesh) on 16 vCPUs (AMD EPYC), summing to 33 min.", "r²SCAN+rVV10 single point, 20 runs (24 atoms): from 19 s to 23 s (both of those: 2×2×2 k-mesh) on 4 vCPUs (AMD EPYC), summing to 7.0 min.", "r²SCAN DFPT permittivity and Born charges with their ground state (8 atoms, 72 k-points, 200-point k-mesh for the density and further k-points of its own for the field's response): 36 s on 16 vCPUs (AMD EPYC).", "phono3py and FourPhonon, phonon Boltzmann transport with three-phonon scattering and randomly sampled four-phonon processes, after a fit of force constants to given forces (8 atoms, 1,377 three-phonon q-points): 4.4 min on 16 vCPUs (Intel Xeon).", "Together these used 11 vCPU-hours."]}}